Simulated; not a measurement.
{"formula": "Y4As2PTe", "space_group": "P2/m", "property": "electric field gradients and quadrupole couplings", "method": {"name": "r²SCAN+rVV10", "program": "dft", "known_error": "In our tests on 74 crystals, 83 quadrupole couplings of various elements lay typically 10% from the measured ones, and within 25% four times in five, though small ones can be far off."}, "notes": ["The gradients are for atoms at rest. Vzz is the tensor's principal value of largest size. A coupling is the size of eQVzz/h, for the isotope's tabulated quadrupole moment Q (Stone, IAEA, INDC(NDS)-0833, 2021). A site's number counts its element's sites in the structure's order.", "Spin–orbit coupling is left out, which can move the gradients at and beside Te. In our tests it moved some heavy elements' by next to nothing, and Bi's in Bi₂Se₃ by over half."], "caution": "Some of these results are doubtful; see the notes after them.", "values": {"sites": {"Y1": {"Vzz_1e21_V_per_m2": 1.12, "asymmetry": 0.0}, "Y2": {"Vzz_1e21_V_per_m2": -1.23, "asymmetry": 0.24}, "As1": {"Vzz_1e21_V_per_m2": 0.58, "asymmetry": 0.97, "isotope": "75As", "quadrupole_coupling_size_MHz": 4.34, "highest_NQR_line_MHz": 2.49}, "As2": {"Vzz_1e21_V_per_m2": 0.95, "asymmetry": 0.77, "Vzz_axis": "at 16° to its shortest bond (to Y)", "isotope": "75As", "quadrupole_coupling_size_MHz": 7.11, "highest_NQR_line_MHz": 3.89}, "P": {"Vzz_1e21_V_per_m2": 0.29, "asymmetry": 0.38}, "Te": {"Vzz_1e21_V_per_m2": -2.0, "asymmetry": 0.52}}}, "structure": {"cell": {"a": 7.154, "b": 4.125, "c": 7.194, "beta": 109.23}, "sites": [["Y", "2m", 0.2466, 0, 0.7623], ["Y", "2n", 0.2355, 0.5, 0.2303], ["As", "1a", 0, 0, 0], ["As", "1f", 0, 0.5, 0.5], ["P", "1e", 0.5, 0.5, 0], ["Te", "1g", 0.5, 0, 0.5]], "relaxed_in": "r²SCAN+rVV10", "starting_structure": "a calculated one from the Alexandria database"}, "ground_state": {"method": "r²SCAN+rVV10", "program": "dft", "energy_above_hull_meV_per_atom": 39, "magnetic_order": "none"}, "notes_on_the_results": {"notes": ["By Löwdin's projections, As1's p orbital along the axis of Vzz holds 1.36 electrons, and the two across it 1.35 each on average; As2's p orbital along the axis of Vzz holds 1.37 electrons, and the two across it 1.37 each on average. These counts move charge from anions to cations, so they compare only between sites with like neighbours, and to about 0.03 electron. In our tests an imbalance of under 0.2 electron followed the gradient poorly.", "At Y1, Y2, P and Te, a coarser mesh of k-points may change the gradient by up to a quarter, or by 0.04 × 10²¹ V/m² where it is small.", "Where the asymmetry is near 1, Vzz's sign and axis say little."]}, "run_times": {"this_property": ["r²SCAN+rVV10 single point with electric field gradients, 2 runs (8 atoms): 19 s (1,920 k-points) and 20 s (972 k-points) on 16 vCPUs (AMD EPYC).", "r²SCAN+rVV10 single point (8 atoms, 420 k-points): 15 s on 16 vCPUs (AMD EPYC).", "Together these used 14 vCPU-minutes."]}}